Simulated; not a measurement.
{"material": "amorphous B₃₈Si₃₇Ca₂₅ oxide", "family": "silicate glasses and oxynitrides", "design": {"base": "Si", "second": "Ca", "second_percent": 25, "third": "B", "third_percent": 38, "fourth": null, "fourth_percent": 0, "nitrogen": 0}, "nominal_atomic_percent": {"B": 14.84, "Ca": 9.77, "O": 60.94, "Si": 14.45}, "method": "One cell of this glass, which learned potentials quenched from the melt and DFT then relaxed. One cell's values scatter about the glass's. Springs kept the hot anions from pairing. So fast a quench leaves more disorder than a real glass has, and the composition may really crystallise or unmix. VASP then calculated the cells in r²SCAN+rVV10 at one k-point, without spin. A cell counts as relaxed if no force is over 0.15 eV/Å. A learned potential proposes how the ions follow a strain or a field, and directions in which it slides are pinned. That can leave one cell's modulus a fifth too high. The moduli are Voigt's averages, an upper bound. Neighbours are counted within 1.32 times the cation's usual distance to its three nearest anions, and their means are over the cations. The mean bond length averages each kind of bond's median. The formation energy is from the elements' crystals and molecules, whose runs had their own cutoff and k-meshes, with no correction. The electrons' responses are plain r²SCAN's. The spectrum is of independent electrons on a finer mesh, with the empty bands raised by HSE06's shift. Tauc's line is fitted where α is 30,000 to 200,000 per cm, and no gap is given where it ends well below the cells' lowest transitions. The index is at 633 nm, from ε∞ in a finite field, with that spectrum's dispersion.", "check_against_measurements": {"summary": "Against measurements on dense films and bulk glasses of oxides and oxynitrides, this method's mean error, and its root-mean-square error in a change, were: density 1% low and 5% (45 cases); Young's modulus 18% low and 21% (29 cases); index 1% high and 3% (34 cases); dielectric constant κ 3% low and 37% (76 cases); Tauc gap 13% low and 23% (31 cases, and 1 with no value). Over amorphous materials of all sorts, they were 1% high and 2% for 50 bond lengths, and 1% high and 13% for 53 coordination numbers. No formation energy or thermal conductivity was compared.", "properties": {"density": {"bar": "met", "least_change_taken_as_resolved": "12%"}, "Young's modulus": {"bar": "missed, with an error in a change of 21% (23% among films), against a bar of 11% and 64% for predicting no change", "least_change_taken_as_resolved": "26%"}, "refractive index": {"bar": "missed, with an error in a change of 4.1% among films, against a bar of 3.5% and 19% for predicting no change", "least_change_taken_as_resolved": "7%"}, "dielectric constant κ": {"bar": "missed, with an error in a change of 37% (45% among films), against a bar of 15% and 90% for predicting no change", "least_change_taken_as_resolved": "57%"}, "Tauc gap": {"bar": "missed, with an error in a change of 23%, against a bar of 9% and 39% for predicting no change", "least_change_taken_as_resolved": "26%"}, "mean bond length": {"bar": "missed, with an error in a change of 2.7% among films, against a bar of 2% and 22% for predicting no change", "least_change_taken_as_resolved": "4%"}, "mean coordination number": {"bar": "missed, with an error in a change of 13% (15% among films), against a bar of 10% and 69% for predicting no change", "least_change_taken_as_resolved": "17%"}}}, "atoms_in_the_cell": {"B": 14, "Ca": 10, "O": 59, "Si": 14}, "density_g_per_cm3": 2.553, "youngs_modulus_gpa": 56.3, "mean_coordination": 4.289, "mean_bond_length_angstrom": 1.885, "formation_energy_ev_per_atom": -2.934, "bulk_modulus_gpa": 47.254, "shear_modulus_gpa": 21.63, "failures": [], "structure_from_the_learned_potential": {"cubic_cell_side_angstrom": 10.77, "positions_angstrom": {"B": [[2.238, 3.086, 8.864], [3.428, 7.961, 8.646], [1.736, 6.706, 9.801], [6.774, 8.324, 9.57], [4.475, 2.238, 9.032], [7.722, 1.683, 8.83], [2.299, 1.302, 3.042], [3.286, 7.256, 0.926], [1.327, 0.406, 0.954], [6.723, 10.504, 2.325], [10.215, 9.948, 3.915], [0.736, 4.945, 8.34], [3.378, 9.527, 5.894], [9.563, 4.207, 0.266]], "Ca": [[9.614, 1.391, 6.858], [5.088, 8.307, 3.277], [0.807, 8.601, 1.773], [8.478, 10.457, 10.548], [4.105, 10.115, 0.336], [7.997, 5.081, 2.716], [5.607, 10.535, 8.072], [9.389, 1.828, 2.653], [1.431, 10.129, 8.508], [6.32, 2.437, 1.078]], "O": [[6.513, 3.259, 5.796], [7.09, 2.888, 3.242], [1.503, 6.8, 4.699], [10.628, 7.922, 6.552], [7.161, 9.534, 3.318], [2.15, 0.327, 2.072], [0.361, 1.42, 0.858], [2.462, 2.562, 2.597], [9.741, 7.495, 8.926], [3.522, 5.206, 6.582], [10.232, 10.453, 2.704], [3.525, 0.061, 6.46], [10.246, 0.802, 9.192], [6.509, 4.668, 0.772], [2.21, 0.919, 4.335], [4.271, 6.917, 8.37], [2.057, 7.632, 8.828], [1.035, 0.843, 6.736], [3.569, 3.291, 8.919], [3.296, 8.281, 1.788], [4.514, 1.26, 9.925], [0.447, 9.028, 4.21], [6.334, 9.431, 10.182], [10.22, 3.437, 10.055], [1.512, 10.193, 0.061], [7.785, 0.505, 8.13], [3.753, 4.155, 4.257], [7.585, 1.76, 10.148], [5.404, 2.191, 7.976], [6.915, 0.752, 5.046], [9.357, 5.567, 0.025], [1.69, 2.068, 9.573], [3.746, 9.246, 8.82], [4.281, 8.96, 5.175], [1.398, 3.806, 8.028], [4.383, 6.549, 0.52], [3.034, 2.595, 6.23], [5.872, 6.275, 2.713], [1.784, 5.098, 2.753], [1.112, 5.563, 9.512], [10.557, 5.429, 7.495], [9.663, 8.223, 0.614], [7.472, 7.31, 10.171], [10.054, 5.556, 3.734], [4.165, 4.298, 1.7], [7.86, 2.891, 8.031], [2.139, 8.942, 6.263], [6.637, 8.317, 8.17], [7.178, 8.954, 5.816], [1.322, 4.31, 5.196], [5.838, 4.775, 7.87], [9.193, 3.648, 1.407], [2.026, 6.985, 0.342], [7.655, 0.53, 1.769], [5.406, 10.499, 2.082], [8.324, 6.722, 6.808], [5.76, 6.743, 6.23], [8.962, 2.349, 4.938], [9.258, 10.237, 4.908]], "Si": [[1.006, 8.122, 5.437], [5.32, 5.493, 1.416], [7.628, 10.091, 4.768], [3.04, 4.065, 2.809], [0.809, 5.418, 4.07], [4.818, 5.88, 7.255], [7.0, 7.647, 6.739], [2.381, 1.147, 5.947], [2.879, 4.081, 5.618], [7.367, 2.354, 4.726], [0.125, 1.961, 10.073], [9.801, 6.863, 7.448], [6.427, 3.344, 7.4], [9.08, 7.113, 10.402]]}}, "structure_relaxed_by_dft": {"cubic_cell_side_angstrom": 10.711, "positions_angstrom": {"B": [[2.23, 3.066, 8.806], [3.39, 7.935, 8.606], [1.705, 6.658, 9.748], [6.704, 8.278, 9.543], [4.464, 2.259, 9.031], [7.696, 1.674, 8.776], [2.307, 1.281, 3.016], [3.268, 7.212, 0.919], [1.305, 0.372, 0.947], [6.684, 10.462, 2.317], [10.18, 9.898, 3.896], [0.713, 4.898, 8.29], [3.406, 9.475, 5.878], [9.515, 4.174, 0.259]], "Ca": [[9.572, 1.394, 6.806], [5.076, 8.264, 3.252], [0.795, 8.516, 1.783], [8.444, 10.391, 10.509], [4.057, 10.074, 0.352], [7.958, 5.062, 2.671], [5.574, 10.485, 8.022], [9.355, 1.819, 2.646], [1.377, 10.041, 8.458], [6.25, 2.402, 1.051]], "O": [[6.454, 3.264, 5.765], [7.023, 2.892, 3.205], [1.527, 6.747, 4.695], [10.584, 7.889, 6.542], [7.135, 9.482, 3.301], [2.164, 0.308, 2.04], [0.347, 1.396, 0.846], [2.442, 2.546, 2.572], [9.659, 7.464, 8.894], [3.48, 5.187, 6.553], [10.204, 10.396, 2.679], [3.546, 0.069, 6.442], [10.182, 0.769, 9.125], [6.49, 4.626, 0.708], [2.24, 0.889, 4.308], [4.242, 6.9, 8.33], [2.021, 7.582, 8.77], [1.033, 0.821, 6.682], [3.555, 3.308, 8.894], [3.282, 8.225, 1.8], [4.515, 1.309, 9.957], [0.459, 8.969, 4.198], [6.275, 9.394, 10.15], [10.162, 3.408, 9.976], [1.469, 10.089, 0.061], [7.742, 0.499, 8.066], [3.743, 4.135, 4.222], [7.573, 1.749, 10.094], [5.387, 2.186, 7.967], [6.87, 0.767, 5.014], [9.298, 5.531, 0.027], [1.69, 2.03, 9.504], [3.7, 9.221, 8.798], [4.319, 8.909, 5.168], [1.385, 3.77, 7.963], [4.361, 6.516, 0.477], [3.036, 2.582, 6.207], [5.864, 6.246, 2.655], [1.776, 5.081, 2.714], [1.092, 5.508, 9.465], [10.47, 5.387, 7.453], [9.58, 8.182, 0.643], [7.392, 7.256, 10.146], [9.999, 5.582, 3.695], [4.156, 4.27, 1.663], [7.842, 2.887, 7.975], [2.165, 8.887, 6.239], [6.584, 8.269, 8.14], [7.149, 8.92, 5.803], [1.301, 4.259, 5.14], [5.808, 4.766, 7.855], [9.169, 3.617, 1.411], [2.004, 6.944, 0.344], [7.621, 0.54, 1.762], [5.363, 10.467, 2.089], [8.268, 6.682, 6.76], [5.715, 6.702, 6.181], [8.909, 2.365, 4.903], [9.221, 10.2, 4.886]], "Si": [[1.024, 8.073, 5.427], [5.308, 5.46, 1.358], [7.589, 10.05, 4.75], [3.031, 4.044, 2.771], [0.808, 5.397, 4.034], [4.777, 5.854, 7.225], [6.945, 7.607, 6.708], [2.391, 1.133, 5.917], [2.86, 4.059, 5.582], [7.31, 2.371, 4.689], [0.123, 1.932, 10.002], [9.735, 6.828, 7.416], [6.399, 3.341, 7.369], [9.002, 7.07, 10.368]]}}, "run_times": ["melt and quench on the learned potential PET-MAD-S 1.6 (with VASP's single points, to correct its pressure), 6 runs (97 to 103 atoms): 6,188 to 9,805 s each on 4 vCPUs (AMD EPYC).", "r²SCAN+rVV10 relaxation in VASP, 6 runs (97 to 103 atoms): 448 to 2,725 s each on 16 vCPUs (AMD EPYC, Intel Xeon).", "r²SCAN response to a field in VASP, 4 runs (97 to 103 atoms): 1,058 to 2,445 s each on 16 vCPUs (AMD EPYC, Intel Xeon).", "r²SCAN response to a field in VASP (again, by damped steps, as the Born charges had missed their sum rule), 2 runs (97 to 103 atoms): 1,399 to 3,211 s each on 16 vCPUs (AMD EPYC, Intel Xeon).", "r²SCAN+rVV10 force constants in VASP, 4 runs (97 to 103 atoms): 589 to 1,004 s each on 16 vCPUs (AMD EPYC, Intel Xeon).", "r²SCAN+rVV10 elastic constants in VASP, 6 runs (97 to 103 atoms): 823 to 3,252 s each on 16 vCPUs (AMD EPYC, Intel Xeon).", "HSE06 levels in VASP, 4 runs (97 to 103 atoms): 188 to 226 s each on 16 vCPUs (AMD EPYC).", "r²SCAN optical spectrum in VASP, 4 runs (97 to 103 atoms): 403 to 897 s each on 16 vCPUs (AMD EPYC, Intel Xeon)."]}